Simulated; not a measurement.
{"formula": "Sr2TbAlSe5", "space_group": "Cmc2_1", "property": "point defect", "of": {"defect": "Zr on Tb's site"}, "method": {"name": "r²SCAN+rVV10 supercell at one k-point, searched from several starting structures in PBEsol, corrected for its size, and set against HSE06's band edges", "program": "VASP 6.6.1, with our DFT code for the band edges and the permittivity, and pydefect 0.10.1 for the correction"}, "notes": ["Charges from +1 to −1 were calculated, in a supercell of 54 atoms whose images lie 11.0 Å apart. There, at one mean-value k-point, away from Γ, VASP relaxed ten defect structures with PBEsol, and then, with r²SCAN+rVV10, the best at each charge that the defect held. A relaxation stops, often at its first step in the second functional, once it is predicted to gain under 4 meV more in the first or 8 meV in the second, and that gain is counted. One that runs out of steps may have up to 50 meV left. The size correction (after Kumagai and Oba) uses a static permittivity of 12.5 to 13.1 by axis.", "Where Zr has a partly filled d or f shell, its levels are less sure, since r²SCAN misplaces such a shell.", "The remaining notes are on the crystal's structure and ground state.", "Tb is calculated as trivalent, with its 4f electrons held in the core, so their moment and levels are left out. Its PAW file is pslibrary's, regenerated with an added f projector that was set by agreement with VASP.", "The gap in r²SCAN+rVV10 is usually too narrow, but the 4f levels that are left out, above all Pr's and Tb's, can really lie inside a wide gap, and make the real one narrower still."], "caution": "Some of these results are doubtful; see the notes after them.", "values": {"host_band_gap_eV": 2.46, "stable_charges": [1, 0], "further_charges_may_be_stable": true, "transition_levels": [{"charges": "+1/0", "above_valence_band_eV": 1.76, "below_conduction_band_eV": 0.7, "kind": "electron localised at the defect"}], "formation_energy_with_fermi_level_at_valence_band_top_eV": {"+1": -1.58, "0": 0.18, "-1": 3.0}, "formation_energy_with_fermi_level_in_mid_gap_eV": -0.35, "growth_for_these_energies": {"favours_the_defect": "most", "chemical_potentials_from_elements_at_0_K_eV": {"Zr": -1.89, "Tb": -3.48}, "in_equilibrium_with": ["the phases into which the crystal would decompose, in its place", "solid SrSe from the Materials Project", "solid SrTb₂Se₄ from the Materials Project", "solid Zr₂Se₃ (structure by analogy)"]}, "unpaired_electrons_outside_4f_shells": {"+1": 0, "0": 1}, "capture_of_a_carrier": {"charge_before": 0, "captures": "hole", "zero_phonon_line_eV": 1.77, "relaxation_energy_eV": 0.34, "mean_phonon_energy_meV": 22, "huang_rhys_factor": 15.0, "classical_barrier_to_nonradiative_capture_eV": 1.52, "emission_peak_if_radiative_eV": 1.43, "emission_width_at_300_K_eV": 0.32}}, "structure": {"cell": {"a": 4.088, "b": 18.367, "c": 12.823}, "sites": [["Sr", "4a", 0, 0.1168, 0], ["Sr", "4a", 0, 0.1248, 0.3561], ["Tb", "4a", 0, 0.2064, 0.655], ["Al", "4a", 0, 0.4425, 0.2549], ["Se", "4a", 0, 0.0423, 0.6505], ["Se", "4a", 0, 0.2941, 0.0053], ["Se", "4a", 0, 0.3166, 0.3137], ["Se", "4a", 0, 0.356, 0.6761], ["Se", "4a", 0, 0.4975, 0.9148]], "relaxed_in": "r²SCAN+rVV10", "starting_structure": "a calculated one from the Alexandria database"}, "ground_state": {"method": "r²SCAN+rVV10", "program": "our DFT code", "energy_above_hull_meV_per_atom": 8, "magnetic_order_without_4f_moments": "none"}, "notes_on_the_results": {"notes": ["Aligned by the mean electrostatic potential, HSE06's valence-band top lies 0.30 eV below r²SCAN+rVV10's, and its conduction-band bottom 0.13 eV above r²SCAN+rVV10's, whose gap is 2.03 eV with the supercell's settings. The 4f electrons of Tb are held in the core, so any band edge, level or trapping that they would bring is left out. Unless it is said below, a deep level stays put while those edges move, so its depth changes by that edge's shift.", "At the level (+1/0) the electron is localised on a single Zr (one with 6 Se neighbours). Its energy is taken from the orbital that it fills, in the distorted cell with that orbital empty, since r²SCAN would spread it out, and moves with the conduction-band bottom from r²SCAN to HSE06. It isn't known whether the defect can turn negative, since no starting structure put a second electron into the first one's distortion.", "At a charge of +1, it has 6 Se at 2.60 to 2.94 Å, where Tb had 6 Se at 2.76 to 3.01 Å. At a charge of 0 the defect has the localised electron. 64% of its orbital is on one Zr, with 17% in all on two Tb nearby. The Zr's 6 bonds to Se, of 2.60 to 2.94 Å, change by between −0.03 and +0.07 Å.", "These energies put the crystal 8 meV per atom above its competing phases of other formulas, which is within the functional's error, so it is taken as level with them, which narrows the chemical potentials' range or fixes them.", "At a charge of 0 the defect can capture a hole from the valence-band top, which frees 1.77 eV. The atoms then move, by 2.2 amu^½ Å in mass-weighted distance, and give 0.34 eV to phonons, so the emission peaks at 1.43 eV. Of that relaxation, 0.16 eV is the correction for the cell's size, mostly for the ions' polarisation beyond it. The motion and its forces are only those within the cell. By the forces that set off that motion, the phonons' mean energy is 22 meV, and so the Huang–Rhys factor is 15. That makes the band 0.20 eV wide at half its height in the cold, and 0.32 eV at 300 K. The two states' parabolas cross 1.5 eV up, which is the classical barrier to capture without light. Any error in HSE06's gap passes into these energies. Stiff modes rule the phonons' mean energy, so the Huang–Rhys factor is a lower bound. This isn't the light of a transition within Zr's own d or f shells, which wasn't calculated. In our tests in GaN, this method's emission peaks were 0.15 to 0.9 eV too low.", "With the Fermi level less than 1.58 eV above the valence-band top its energy is below zero, so it would form until it had pushed the Fermi level back.", "Only the nearest neighbours are listed, so longer bonds may be left out. HSE06 often makes so wide a gap too narrow, by a few tenths of an eV or, in the widest, by over 2 eV, so levels may lie further from one edge or both than is given, and one just inside the true gap may be missed. The edges' error also passes into the formation energies of charged states, and of those with a shallow or localised carrier."], "on_the_method": {"known_error": "Twenty donors' levels were 0.15 eV from measured ones on average, but the seven deeper than 0.1 eV were 0.4 off and the worst 1.4; formation energies were 0.5 eV off for Schottky and Frenkel pairs, nearly all in halides, and a like calculation of neutral oxygen vacancies was 0.8 eV off."}}, "run_times": {"this_property": ["Our DFT code, r²SCAN single point, 2 runs (18 atoms): 32 s (20 k-points) and 84 s (80 k-points) on 4 vCPUs (Intel Xeon).", "Our DFT code, r²SCAN single point with band energies (18 atoms, 20 k-points, bands at 48 k-points): 29 s on 16 vCPUs (Intel Xeon).", "Our DFT code, r²SCAN single point with band energies, 2 runs (18 atoms): 26 s (20 k-points, bands at 9 k-points) and 61 s (81 k-points, bands at 4 k-points) on 4 vCPUs (Intel Xeon).", "Our DFT code, HSE06 single point (18 atoms, 20 k-points): 3.3 min on 16 vCPUs (Intel Xeon).", "Our DFT code, r²SCAN DFPT Γ-point phonons, permittivity and Born charges with their ground state (18 atoms, 40 k-points, 384-point k-mesh for the field's response in a reduced basis): 40 min on 16 vCPUs (Intel Xeon).", "pydefect, finite-size charge corrections, 17 runs: 3 to 5 s each on 4 vCPUs (AMD EPYC), summing to 56 s.", "Its runs, timed or not, include those on the perfect crystal, and any on an element, but not those behind its hull of competing phases."]}}